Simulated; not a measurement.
{"formula": "Zr4ON3F5", "space_group": "P2_1/c", "property": "electric field gradients and quadrupole couplings", "method": {"name": "r²SCAN", "program": "dft", "known_error": "In our tests on 74 crystals, 83 quadrupole couplings of various elements lay typically 10% from the measured ones, and within 25% four times in five, though small ones can be far off."}, "notes": ["The gradients are for atoms at rest. Vzz is the tensor's principal value of largest size. A coupling is the size of eQVzz/h, for the isotope's tabulated quadrupole moment Q (Stone, IAEA, INDC(NDS)-0833, 2021). A site's number counts its element's sites in the structure's order.", "The remaining notes are on the crystal's structure and ground state.", "The gap in r²SCAN is typically 20 to 30% too narrow, by our tests."], "caution": "Some of these results are doubtful; see the notes after them.", "values": {"sites": {"Zr1": {"Vzz_1e21_V_per_m2": 8.52, "asymmetry": 0.62, "isotope": "91Zr", "quadrupole_coupling_size_MHz": 36.2, "highest_NQR_line_MHz": 10.2}, "Zr2": {"Vzz_1e21_V_per_m2": -8.36, "asymmetry": 0.48, "isotope": "91Zr", "quadrupole_coupling_size_MHz": 35.6, "highest_NQR_line_MHz": 10.2}, "Zr3": {"Vzz_1e21_V_per_m2": 6.26, "asymmetry": 0.77, "isotope": "91Zr", "quadrupole_coupling_size_MHz": 26.6, "highest_NQR_line_MHz": 7.31}, "Zr4": {"Vzz_1e21_V_per_m2": 7.26, "asymmetry": 0.34, "isotope": "91Zr", "quadrupole_coupling_size_MHz": 30.9, "highest_NQR_line_MHz": 9.07}, "O": {"Vzz_1e21_V_per_m2": -1.64, "asymmetry": 0.38, "isotope": "17O", "quadrupole_coupling_size_MHz": 1.01, "highest_NQR_line_MHz": 0.296}, "N1": {"Vzz_1e21_V_per_m2": -1.02, "asymmetry": 0.89, "Vzz_axis": "at 53° to its shortest bond (to Zr)", "isotope": "14N", "quadrupole_coupling_size_MHz": 0.504, "highest_NQR_line_MHz": 0.49}, "N2": {"Vzz_1e21_V_per_m2": 0.5, "asymmetry": 0.57, "Vzz_axis": "at 62° to its shortest bond (to Zr)", "isotope": "14N", "quadrupole_coupling_size_MHz": 0.246, "highest_NQR_line_MHz": 0.219}, "N3": {"Vzz_1e21_V_per_m2": -0.46, "asymmetry": 0.88, "Vzz_axis": "at 78° to its shortest bond (to Zr)", "isotope": "14N", "quadrupole_coupling_size_MHz": 0.228, "highest_NQR_line_MHz": 0.221}, "F1": {"Vzz_1e21_V_per_m2": 6.33, "asymmetry": 0.13}, "F2": {"Vzz_1e21_V_per_m2": 6.19, "asymmetry": 0.86}, "F3": {"Vzz_1e21_V_per_m2": 5.79, "asymmetry": 0.82}, "F4": {"Vzz_1e21_V_per_m2": 6.06, "asymmetry": 0.99}, "F5": {"Vzz_1e21_V_per_m2": 6.15, "asymmetry": 0.76}}}, "structure": {"cell": {"a": 5.148, "b": 5.37, "c": 21.549, "beta": 90.31}, "sites": [["Zr", "4e", 0.1867, 0.2099, 0.1279], ["Zr", "4e", 0.1903, 0.7338, 0.75], ["Zr", "4e", 0.1982, 0.733, 0.5007], ["Zr", "4e", 0.1989, 0.2169, 0.3717], ["O", "4e", 0.0154, 0.0372, 0.5601], ["N", "4e", 0.0295, 0.0373, 0.938], ["N", "4e", 0.0408, 0.0049, 0.6856], ["N", "4e", 0.0435, 0.0056, 0.8123], ["F", "4e", 0.424, 0.1216, 0.2515], ["F", "4e", 0.4313, 0.6277, 0.6514], ["F", "4e", 0.4355, 0.6388, 0.8506], ["F", "4e", 0.452, 0.1182, 0.0477], ["F", "4e", 0.4755, 0.1215, 0.4488]], "relaxed_in": "r²SCAN", "starting_structure": "a calculated one from the Materials Project"}, "ground_state": {"method": "r²SCAN", "program": "dft", "energy_above_hull_meV_per_atom": 0, "magnetic_order": "none"}, "notes_on_the_results": {"notes": ["By Löwdin's projections, N1's p orbital along the axis of Vzz holds 1.44 electrons, and the two across it 1.41 each on average; N2's p orbital along the axis of Vzz holds 1.41 electrons, and the two across it 1.43 each on average; N3's p orbital along the axis of Vzz holds 1.43 electrons, and the two across it 1.41 each on average. These counts move charge from anions to cations, so they compare only between sites with like neighbours, and to about 0.03 electron. In our tests an imbalance of under 0.2 electron followed the gradient poorly.", "Where the asymmetry is near 1, Vzz's sign and axis say little."]}, "run_times": {"this_property": ["r²SCAN single point with electric field gradients (52 atoms, 64 k-points): 23 s on 16 vCPUs (AMD EPYC).", "r²SCAN single point (52 atoms, 64 k-points): 37 s on 16 vCPUs (AMD EPYC).", "Together these used 16 vCPU-minutes."]}}